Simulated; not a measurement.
{"formula": "Na2Mg(SO3)2·2H2O", "space_group": "P-1", "property": "band gap under pressure", "method": {"name": "r²SCAN+rVV10, from cells of slightly less and more volume with the shape and atoms relaxed, at 0 K", "program": "dft", "known_error": "In our tests of r²SCAN on nine mostly stiff crystals without moments, the gap's dE/d ln V was on average 1.0 eV from the measured one and its dE/dP 7 meV per GPa, though a soft crystal's error per GPa can be many times that."}, "notes": ["Its molecules, chains or layers are only weakly bound to one another, so the modulus, and any slope per GPa, is rough.", "The remaining notes are on the crystal's structure and ground state.", "The gap in r²SCAN+rVV10 is typically 20 to 30% too narrow, by our tests."], "structure": {"cell": {"a": 5.164, "b": 5.786, "c": 7.448, "alpha": 103.07, "beta": 109.42, "gamma": 106.35}, "sites": [["Na", "2i", 0.1571, 0.4933, 0.8228], ["Mg", "1a", 0, 0, 0], ["H", "2i", 0.2295, 0.2624, 0.3961], ["H", "2i", 0.3562, 0.4585, 0.2999], ["S", "2i", 0.424, 0.0962, 0.7572], ["O", "2i", 0.1792, 0.307, 0.2719], ["O", "2i", 0.2333, 0.7986, 0.14], ["O", "2i", 0.3434, 0.185, 0.9359], ["O", "2i", 0.3553, 0.2723, 0.6376]], "relaxed_in": "r²SCAN+rVV10", "starting_structure": "a calculated one from the Materials Project"}, "values": {"gap_slope_with_pressure_meV_per_GPa": 145, "gap_slope_with_log_volume_eV": -3.66, "least_direct_gap_slope_with_log_volume_eV": -4.01, "hydrostatic_bulk_modulus_GPa": 25.3}, "ground_state": {"method": "r²SCAN+rVV10", "program": "dft", "energy_above_hull_meV_per_atom": 55, "band_gap_eV": 5.54, "magnetic_order": "none"}, "notes_on_the_results": {"notes": ["With 2% less and more volume (steps of 0.02 in ln V), and the shape and atoms relaxed, the pressure changes by +0.51 and −0.50 GPa, which is a bulk modulus of 25.3 GPa. Each 1% of volume changes a by 0.09%, b by 0.34% and c by 0.34%, and the angles too.", "The r²SCAN+rVV10 gap changes by +75 meV when squeezed and by −71 meV when stretched, so dE/d ln V is −3.66 eV and dE/dP is 144.7 meV per GPa.", "The least direct gap changes by +82 meV when squeezed and by −78 meV when stretched, so its dE/d ln V is −4.01 eV and its dE/dP is 158.3 meV per GPa."]}, "run_times": {"this_property": ["r²SCAN+rVV10 relaxation in a fixed cell, 8 runs (17 atoms, 210 k-points): from 13 s (1 step) to 33 s (7 steps) on 16 vCPUs (AMD EPYC), summing to 3.0 min.", "r²SCAN+rVV10 relaxation in a fixed cell (17 atoms, 210 k-points, 7 steps): 4 s on one H100 GPU.", "r²SCAN+rVV10 single point with band energies, 3 runs (17 atoms, 60 k-points): from 8 s (bands at 95 k-points) to 10 s (bands at 96 k-points) on 16 vCPUs (AMD EPYC), summing to 27 s.", "Together these used 55 vCPU-minutes and 4 s of an H100."]}}